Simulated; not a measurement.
{"formula": "YSc3Pt2", "space_group": "Pmc2_1", "property": "plasma frequency and Fermi velocity", "method": {"name": "r²SCAN", "program": "The DFT code and BoltzTraP2 26.3.1", "known_error": "In our tests on 28 metals, its plasma frequencies missed the measured ones by 13% in the median and were mostly too high, most of all in the magnets Fe and FeSn, at 1.7 and 2.6 times the measured."}, "notes": ["BoltzTraP2 interpolated the bands from 948 irreducible k-points. The sums over the Fermi surface are at 300 K, without spin–orbit coupling. The plasma frequency is Drude's, unscreened. All electrons are taken to have one mean free path λ, which isn't calculated. Correlations that make electrons heavier are left out."], "structure": {"cell": {"a": 4.534, "b": 8.357, "c": 6.792}, "sites": [["Y", "2a", 0, 0.0754, 0], ["Sc", "2a", 0, 0.3343, 0.3675], ["Sc", "2b", 0.5, 0.1846, 0.6548], ["Sc", "2b", 0.5, 0.4233, 0.0266], ["Pt", "2a", 0, 0.3514, 0.7627], ["Pt", "2b", 0.5, 0.157, 0.2639]], "relaxed_in": "r²SCAN", "starting_structure": "a calculated one from the Alexandria database"}, "values": {"plasma_frequency_eV": 1.85, "rms_fermi_velocity_1e5_m_per_s": 1.71, "resistivity_times_mean_free_path_1e-16_ohm_m2": 26.8, "lowest_plasma_frequency_eV": 1.52, "highest_plasma_frequency_eV": 2.14, "resistivity_times_mean_free_path_along_best_axis_1e-16_ohm_m2": 20.3, "resistivity_times_mean_free_path_along_worst_axis_1e-16_ohm_m2": 36.4}, "ground_state": {"method": "r²SCAN", "program": "dft", "energy_above_hull_meV_per_atom": 9, "magnetic_order": "none"}, "notes_on_the_results": {"notes": ["The plasma frequency is 2.14 eV along a, 1.83 along b and 1.52 along c, with a root mean square of 1.85. On their own k-mesh, these sums have 0.96 states per eV and atom at the Fermi level.", "The resistivity times λ is 20.3 × 10⁻¹⁶ Ω m² along a, 28.3 along b and 36.4 along c, with a harmonic mean of 26.8."]}, "run_times": {"this_property": ["r²SCAN single point with band energies, 7 runs (12 atoms, 200 k-points): from 13 s (bands at 60 k-points) to 66 s (bands at 948 k-points) on 16 vCPUs (AMD EPYC), summing to 4.2 min.", "BoltzTraP2, band interpolation and Boltzmann transport, 4 runs (12 atoms, 9 bands): from 4 s (150 irreducible k-points) to 6 s (948 irreducible k-points) on 4 vCPUs (AMD EPYC), summing to 21 s.", "Together these used 68 vCPU-minutes."]}}